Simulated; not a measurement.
{"formula": "InSe", "space_group": "R3m", "property": "relaxed structure and ground state", "method": {"name": "optB88-vdW", "program": "VASP 6.6.1", "in_general": "The crystal is relaxed with density functional theory in VASP, a plane-wave PAW code, using optB88-vdW, a nonlocal van der Waals functional, with spin. DFT starts from a learned potential's guess (PET-MAD or PET-OMat) where that lies near the starting structure, and from the starting structure too where the guess goes far. A few collinear magnetic orders are tried wherever a moment survives, and the relaxation keeps the starting symmetry unless such an order lowers it. All this is at 0 K, for perfectly ordered crystals, without zero-point energy, spin–orbit coupling or a Hubbard U. VASP gives the energies, forces and stresses, and our own optimiser moves the atoms and the cell, with the stress corrected for the finite cutoff."}, "values": {"volume_Å3_per_atom": 30.33, "density_g_per_cm3": 5.31, "formation_energy_eV_per_atom": -0.508, "band_gap_eV": 0.11, "least_direct_gap_eV": 0.11, "magnetic_order": "none"}, "structure": {"cell": {"a": 4.082, "c": 25.224}, "sites": [["In", "3a", 0, 0, 0], ["In", "3a", 0, 0, 0.1116], ["Se", "3a", 0, 0, 0.2825], ["Se", "3a", 0, 0, 0.4959]], "relaxed_in": "optB88-vdW", "starting_structure": "a calculated one from the Materials Project", "before_relaxation": {"space_group": "R3m", "cell": {"a": 4.047, "c": 25.826}, "sites": [["In", "3a", 0, 0, 0], ["In", "3a", 0, 0, 0.1085], ["Se", "3a", 0, 0, 0.2845], ["Se", "3a", 0, 0, 0.4906]]}}, "notes_on_the_results": {"notes": ["Relaxed InSe: space group R3m, 4 atoms in the primitive cell, 30.33 Å³ per atom, 5.31 g/cm³", "Neighbours: In1 has 3 Se at 2.68 Å and 1 In at 2.81 Å [InSe₃, with angles of 99°]. In2 has 3 Se at 2.68 Å and 1 In at 2.81 Å [InSe₃, with angles of 99°]. Se1 has 3 In at 2.68 Å. Se2 has 3 In at 2.68 Å.", "The strongest bonds, judged by their lengths, form layers, and the shortest contact between those is Se–Se at 3.84 Å.", "Formation energy: −0.508 eV per atom, from tetragonal In (space group I4/mmm) and trigonal Se (space group P3_121).", "Magnetism: no moments survive from a start with parallel spins.", "Band gap (optB88-vdW): 0.11 eV, direct, at the zone-boundary point k = (0, 0, 1.5). Here k is in the reciprocal axes of the conventional cell."]}, "run_times": {"this_calculation": ["VASP, optB88-vdW single point (4 atoms, 49 k-points, spin-polarised, light settings): 18 s on 16 vCPUs (AMD EPYC).", "The learned potential PET-OMat, finite-difference Hessian to precondition DFT's relaxation, 2 runs (4 atoms): 9 to 12 s each on 4 vCPUs (Intel Xeon).", "VASP, optB88-vdW relaxation, 2 runs (4 atoms): 57 s (49 k-points, 4 steps) and 73 s (200 k-points, 3 steps) on 16 vCPUs (AMD EPYC).", "VASP, optB88-vdW single point with band energies, 4 runs (4 atoms, 200 k-points): from 32 s (bands at 19 k-points) to 83 s (bands at 246 k-points) on 16 vCPUs, summing to 3.3 min.", "Together these used 94 vCPU-minutes."]}}